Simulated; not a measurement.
{"formula": "CeB2O4Cl", "space_group": "P-1", "property": "electric field gradients and quadrupole couplings", "method": {"name": "r²SCAN+U (U = 1 eV on Ce)", "program": "dft", "known_error": "In our tests on 74 crystals, none a known magnet or with a U, 83 quadrupole couplings lay typically 10% from the measured ones, but small ones can be far off, and in four salts with nearly degenerate d orbitals Fe's Mössbauer splittings were mostly 1.6 to 3 times too large."}, "notes": ["The gradients are for atoms at rest. Vzz is the tensor's principal value of largest size. A coupling is the size of eQVzz/h, for the isotope's tabulated quadrupole moment Q (Stone, IAEA, INDC(NDS)-0833, 2021). A site's number counts its element's sites in the structure's order.", "Spin–orbit coupling is left out, which can move the gradients at and beside Ce. In our tests it moved some heavy elements' by next to nothing, and Bi's in Bi₂Se₃ by over half.", "The gradients are those of the magnetic state, whose order, uneven filling of the orbitals or slight distortion can give a site a gradient or an asymmetry that the structure's symmetry forbids. Where it makes a site's atoms differ, the largest is given. An NQR line leaves out the hyperfine field of that order, which would split it.", "The remaining notes are on the crystal's structure and ground state.", "In our tests on UO₂, CeO₂ and CeF₃, the gap in r²SCAN+U was about 1 to 3 eV too narrow (against the measured gaps in Chen and Kaltsoyannis, J. Phys. Chem. C 126, 11426, 2022; Lukens et al., Chemical Science, 2023; and Itoh et al., Journal of Luminescence, 2009).", "r²SCAN+U can choose the wrong magnetic order, or give one to a crystal that really has none."], "caution": "Some of these results are doubtful; see the notes after them.", "values": {"sites": {"Ce": {"Vzz_1e21_V_per_m2": null}, "B1": {"Vzz_1e21_V_per_m2": 2.71, "asymmetry": 0.4, "isotope": "11B", "quadrupole_coupling_size_MHz": 2.66, "highest_NQR_line_MHz": 1.37}, "B2": {"Vzz_1e21_V_per_m2": 2.49, "asymmetry": 0.51, "isotope": "11B", "quadrupole_coupling_size_MHz": 2.44, "highest_NQR_line_MHz": 1.27}, "O1": {"Vzz_1e21_V_per_m2": 8.54, "asymmetry": 0.33, "isotope": "17O", "quadrupole_coupling_size_MHz": 5.29, "highest_NQR_line_MHz": 1.55}, "O2": {"Vzz_1e21_V_per_m2": -5.77, "asymmetry": 0.63, "isotope": "17O", "quadrupole_coupling_size_MHz": 3.57, "highest_NQR_line_MHz": 1.01}, "O3": {"Vzz_1e21_V_per_m2": 4.46, "asymmetry": 1.0, "isotope": "17O", "quadrupole_coupling_size_MHz": 2.76, "highest_NQR_line_MHz": 0.73}, "O4": {"Vzz_1e21_V_per_m2": 8.33, "asymmetry": 0.67, "isotope": "17O", "quadrupole_coupling_size_MHz": 5.16, "highest_NQR_line_MHz": 1.44}, "Cl": {"Vzz_1e21_V_per_m2": -3.75, "asymmetry": 0.69, "Vzz_axis": "at 74° to its shortest bond (to B)", "isotope": "35Cl", "quadrupole_coupling_size_MHz": 7.42, "highest_NQR_line_MHz": 3.99}}}, "structure": {"cell": {"a": 4.221, "b": 6.601, "c": 8.135, "alpha": 82.23, "beta": 89.12, "gamma": 72.21}, "sites": [["Ce", "2i", 0.2067, 0.0366, 0.2205], ["B", "2i", 0.1691, 0.348, 0.8529], ["B", "2i", 0.4336, 0.4396, 0.1932], ["O", "2i", 0.0956, 0.466, 0.1766], ["O", "2i", 0.1621, 0.1528, 0.9211], ["O", "2i", 0.3689, 0.7615, 0.792], ["O", "2i", 0.4815, 0.3722, 0.8185], ["Cl", "2i", 0.1471, 0.2013, 0.5436]], "relaxed_in": "r²SCAN+U (U = 1 eV on Ce)", "starting_structure": "a measured one from the Crystallography Open Database"}, "ground_state": {"method": "r²SCAN+U", "program": "dft", "energy_above_hull_meV_per_atom": 0, "magnetic_order": "ferromagnetic", "kind_of_order_is_decided_in_this_method": false}, "notes_on_the_results": {"notes": ["In 10²¹ V/m², Vzz comes out as −5.45 (asymmetry 0.20) at Ce. That isn't given as a value, since the f shell may be partly filled, and this calculation can't be relied on for which of its orbitals are filled.", "By Löwdin's projections, Cl's p orbital along the axis of Vzz holds 1.88 electrons, and the two across it 1.81 each on average. These counts move charge from anions to cations, so they compare only between sites with like neighbours, and to about 0.03 electron. In our tests an imbalance of under 0.2 electron followed the gradient poorly.", "Where the asymmetry is near 1, Vzz's sign and axis say little.", "The remaining notes are on the crystal's structure and ground state.", "The magnetic order is undecided, since the lowest states are too close to rank with confidence.", "The gap depends on the order: in r²SCAN+U and on the same k-points, another state, with opposed spins and no net moment, has a gap that is 0.06 eV wider.", "The electrons with a U may settle in several states, and this is the lowest that a search found in this cell."]}, "run_times": {"this_property": ["r²SCAN+U single point with electric field gradients (16 atoms, 180 k-points, spin-polarised): 58 s on 16 vCPUs (AMD EPYC).", "r²SCAN+U single point (16 atoms, 180 k-points, spin-polarised): 60 s on 16 vCPUs (AMD EPYC).", "Together these used 31 vCPU-minutes."]}}